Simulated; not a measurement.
{"formula": "K3Pm2TbSe6", "space_group": "C2/m", "property": "effective masses", "method": {"name": "r²SCAN+rVV10 without spin–orbit coupling or phonons, as the bare bands' conductivity masses, averaged over each edge's carriers at 300 K", "program": "Our DFT code and BoltzTraP2 26.3.1", "known_error": "We have no test with 4f electrons in the core, and in our tests against HSE06 with spin–orbit coupling, r²SCAN's mean masses were 8% off for the electrons of 12 semiconductors and 13% off for the holes of nine, which were mostly too light."}, "notes": ["A carrier's mass is the harmonic mean over directions.", "The distance to the next band is the least at one k-point, among the states within 0.1 eV of the edge.", "Real 4f levels, which are left out, can lie within the gap, and then take the place of a band edge.", "Coordinates of k are in the reciprocal axes of the conventional cell.", "The remaining notes are on the crystal's structure and ground state.", "Pm and Tb are calculated as trivalent, with their 4f electrons held in the core, so those moments and levels are left out. Their PAW files are pslibrary's, regenerated with an added f projector that was set by agreement with VASP.", "The gap in r²SCAN+rVV10 is usually too narrow, but the 4f levels that are left out, above all Pr's and Tb's, can really lie inside a wide gap, and make the real one narrower still."], "values": {"electron_mass_mₑ": 0.53, "electron_masses_by_direction_mₑ": {"along a": 0.46, "along b": 0.46, "normal to the ab plane": 0.72}, "electron_density_of_states_mass_mₑ": 1.3, "effective_density_of_conduction_states_at_300_K_per_cm3": 3.9e+19, "conduction_bottom_at": "zone-boundary point k = (0, 1, 0)", "distance_to_the_next_conduction_band_eV": 0.37, "hole_mass_mₑ": 0.72, "hole_masses_by_direction_mₑ": {"along b": 0.52, "along a": 0.52, "normal to the ab plane": 2.8}, "hole_density_of_states_mass_mₑ": 1.4, "effective_density_of_valence_states_at_300_K_per_cm3": 4e+19, "valence_top_at": "Γ", "distance_to_the_next_valence_band_eV": 0.0}, "structure": {"cell": {"a": 7.361, "b": 12.75, "c": 7.951, "beta": 107.98}, "sites": [["K", "2a", 0, 0, 0], ["K", "4g", 0, 0.3322, 0], ["Pm", "4h", 0, 0.1665, 0.5], ["Tb", "2d", 0, 0.5, 0.5], ["Se", "4i", 0.2427, 0, 0.7117], ["Se", "8j", 0.2344, 0.336, 0.7114]], "relaxed_in": "r²SCAN+rVV10", "starting_structure": "a calculated one from the Alexandria database"}, "ground_state": {"method": "r²SCAN+rVV10", "program": "our DFT code", "energy_above_hull_meV_per_atom": 1, "magnetic_order_without_4f_moments": "none"}, "notes_on_the_results": {"notes": ["Two bands meet at the valence top, to within 5 meV."]}, "run_times": {"this_property": ["Our DFT code, r²SCAN+rVV10 single point with band energies, 6 runs (12 atoms, 3×3×3 k-mesh): from 12 s (bands at 53 k-points) to 39 s (bands at 205 k-points) on 16 vCPUs (Intel Xeon), summing to 2.8 min.", "BoltzTraP2, band interpolation and Boltzmann transport (12 atoms, 6 bands, 767 irreducible k-points): 30 s on 4 vCPUs (AMD EPYC).", "Together these used 47 vCPU-minutes."]}}